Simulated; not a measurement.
{"title": "H* + H* → H₂(g), at two bonded surface atoms (In–H and As–H) on InAs(110)", "sort": "recombinative desorption", "process": "epitaxy on InAs from the vapour, or its doping, pretreatment or contamination", "equation": "H* + H* → H₂(g)", "surface": "InAs(110): unreconstructed, and the face of cleavage rather than the usual one of growth. It is clean but for the reacting site. The site is two bonded surface atoms (In and As), which each bear H. In the equation, * marks a group on the surface.", "series": [{"series": "recombinative desorption, as the crystal changes (reaction: H* + H* → H₂(g); face: (110); cover of the other sites: none; site: two bonded surface atoms)", "what_changes": "the crystal", "here": "InAs, at two bonded surface atoms (In–H and As–H)"}, {"series": "recombinative desorption, as the reaction changes (crystal: InAs; face: (110); cover of the other sites: none; site: two bonded surface atoms)", "what_changes": "the reaction", "here": "H* + H* → H₂(g), at two bonded surface atoms (In–H and As–H)"}, {"series": "recombinative desorption, as the site changes (reaction: H* + H* → H₂(g); crystal: InAs; face: (110); cover of the other sites: none)", "what_changes": "the site", "here": "at two bonded surface atoms (In–H and As–H)"}], "method": {"slab": "The slab has 5 atomic layers, and was built at the bulk's r²SCAN+rVV10 lattice constants. Its lowest layer is held, as is the underside's ending of H. The top's reconstruction and cover were chosen, and weren't tested against others. For this record DFT relaxed all but the 24 held atoms of the slab's 74 (In₃₀As₃₀H₁₄), in a periodic cell of 12.90 by 12.17 Å at 90° (1.57 nm²) that is 25 Å high.", "dft": "Plane-wave PAW DFT in our DFT code, with a cutoff of 510 eV (around which the plane waves fade out), a 2×2 mesh of k-points shifted from Γ by 0.5 and 0.5 of a step, Gaussian smearing of 0.02 eV and a dipole correction. Each gas is one molecule in a box, at the same cutoff. Structures were converged on r²SCAN+rVV10's own forces, to 0.03 eV/Å unless a doubt says otherwise, by our optimiser, in which a learned potential only chooses the next point. Each energy is then a single point with a search for lower electronic states, magnetic ones included. The values in HSE06-D3(BJ), rev-vdW-DF2, RPBE and ωB97M-V are such single points on r²SCAN+rVV10's structures, and not those methods' own minima or saddles. RPBE has no dispersion term, so can put a state that dispersion binds, as it does a large adsorbed molecule, far too high.", "search": "Paths were searched with the potential PET-MAD (PET-MAD-S 1.6, learned from r²SCAN without spin), with D3(BJ) added. From 1 choice of reacting atoms it relaxed 95 poses with the bonds half made, tried to climb from 1 of them to saddles, and drove the bonds from 10 other starts, and found 11 paths, repeats included. One of the lowest paths was then tried in DFT. Each saddle has a negative curvature in DFT, and was followed down on both sides. A lower path, or another reaction altogether, may exist.", "zero_point_terms": "They are harmonic, from the vibrations of 8 atoms at and around the reacting bonds, with all the others held. Each is for r²SCAN+rVV10's own states, and needn't suit a method whose value is between others.", "warnings": "The optimiser's points go through the program's interface for dynamics, which can warn of a trajectory's energy whenever the search jumps to an unrelated structure. A real change of electronic state at a given structure shows against its single point, and is then listed as a doubt."}, "known_errors": ["This sort of step missed our check against measurements. Against 6 measured barriers to the desorption of H₂ from Si, Ge and diamond, and of HCl and HBr from Ge, with zero-point terms added and the lowest of our mechanisms for each, r²SCAN+rVV10 was off by 0.33 eV on average (15% of their mean size), and too high in 4. On the same structures the error was 0.34 eV (15%) in HSE06-D3(BJ), 0.43 eV (19%) in rev-vdW-DF2, 0.49 eV (21%) in RPBE. Of 8 differences over 0.3 eV between those cases, r²SCAN+rVV10 had the right sign in 8, and was off by 0.63 eV (39%) on average. Most of the references rest on desorption peaks with an assumed prefactor, and are uncertain by about 15%. The largest misses, on diamond, are each for one mechanism. ", "In 94 random steps of this kind, a second search with two to four times the tries found a path more than 0.1 eV lower, or one with no barrier, in 6, where barriers averaged 1.0 eV. Six slower ones hadn't ended, and neither search can find a mechanism that wasn't among its routes.", "On our structures, mostly of non-metals, VASP's single points repeated 133 of r²SCAN+rVV10's barriers to 0.008 eV on average (1% of their mean size), and 159 reaction energies to 0.012 eV (1%). A finer k-mesh moved such values by under 0.01 eV on average (under 1%), and by 0.17 eV at most.", "Energies are electronic ones, extrapolated to no smearing, with no zero-point, thermal or entropy terms and no spin–orbit coupling. They hold for this slab and coverage, and the slab's size wasn't varied for this case."], "reacting_bonds": {"site_and_mechanism": "the two groups join and leave", "bonds_to_form": ["H73–H74"], "bonds_to_break": ["In8–H73", "As4–H74"]}, "outcome": "One saddle was found on the path.", "values": [{"quantity": "barrier", "definition": "The energy of the saddle less that of the surface before the step. The path itself starts 0.36 eV above the latter, and no barrier between those two was calculated.", "eV": {"r²SCAN+rVV10": 1.34, "HSE06-D3(BJ)": 1.43, "rev-vdW-DF2": 1.24, "RPBE": 1.24, "ωB97M-V": 1.66}, "agreement": "The slab's 4 methods with dispersion span 0.42 eV, or 31% of r²SCAN+rVV10's value.", "zero_point_term_to_add_eV": {"r²SCAN+rVV10": -0.07}}, {"quantity": "reverse barrier", "definition": "The energy of the saddle less that of the path's end.", "eV": {"r²SCAN+rVV10": 1.5, "HSE06-D3(BJ)": 1.55, "rev-vdW-DF2": 1.51, "RPBE": 1.55, "ωB97M-V": 1.73}, "agreement": "The slab's 4 methods with dispersion span 0.23 eV, or 15% of r²SCAN+rVV10's value.", "zero_point_term_to_add_eV": {"r²SCAN+rVV10": -0.04}}, {"quantity": "reaction energy", "definition": "The energy of the products apart less that of the surface before the step. It's negative where the step releases energy. The surface after is the lowest of 2 relaxed forms.", "eV": {"r²SCAN+rVV10": -0.07, "HSE06-D3(BJ)": 0.0, "rev-vdW-DF2": -0.21, "RPBE": -0.37, "ωB97M-V": 0.05}, "agreement": "The slab's 4 methods with dispersion disagree on the sign, and span 0.26 eV. RPBE, without dispersion, has the same sign as r²SCAN+rVV10.", "zero_point_term_to_add_eV": {"r²SCAN+rVV10": -0.09}}, {"quantity": "reaction energy before anything leaves", "definition": "The energy of the path's end less that of the surface before the step.", "eV": {"r²SCAN+rVV10": -0.15, "HSE06-D3(BJ)": -0.12, "rev-vdW-DF2": -0.27, "RPBE": -0.32, "ωB97M-V": -0.07}, "agreement": "The slab's 4 methods with dispersion agree on the sign, and span 0.20 eV, or 133% of r²SCAN+rVV10's value. RPBE, without dispersion, has the same sign as r²SCAN+rVV10.", "zero_point_term_to_add_eV": {"r²SCAN+rVV10": -0.04}}, {"quantity": "desorption energy of what leaves", "definition": "The energy of the products apart less that of the path's end. It includes the surface's relaxation afterwards, and no barrier to it was searched for.", "eV": {"r²SCAN+rVV10": 0.08, "HSE06-D3(BJ)": 0.11, "rev-vdW-DF2": 0.06, "RPBE": -0.05, "ωB97M-V": 0.11}, "agreement": "The slab's 4 methods with dispersion agree on the sign, and span 0.05 eV. RPBE, without dispersion, has the opposite sign to r²SCAN+rVV10.", "zero_point_term_to_add_eV": {"r²SCAN+rVV10": -0.05}}], "rate_constants": {"about": "log₁₀ of rates in s⁻¹ over one saddle at one site, by harmonic transition-state theory. Each takes its method's energies, and r²SCAN+rVV10's quantum vibrations of the atoms that the zero-point terms cover, with those under 50 cm⁻¹ raised to that. The spread is that of the methods with dispersion. It isn't the whole error, since tunnelling, other paths, anharmonic motion and the other atoms' entropy are left out. None is given where a barrier is too low for the theory, or from a molecule that the method binds by under 3kT. They haven't been checked against measurements, and aren't rates of growth or etching.", "tables": [{"of": "From the surface before the step over the saddle.", "rates": [{"celsius": 400, "log10_per_second": {"r²SCAN+rVV10": 3.5, "HSE06-D3(BJ)": 2.8, "rev-vdW-DF2": 4.3, "RPBE": 4.3, "ωB97M-V": 1.1}, "spread_in_decades": 3.2}, {"celsius": 550, "log10_per_second": {"r²SCAN+rVV10": 5.3, "HSE06-D3(BJ)": 4.7, "rev-vdW-DF2": 5.9, "RPBE": 5.9, "ωB97M-V": 3.3}, "spread_in_decades": 2.6}, {"celsius": 700, "log10_per_second": {"r²SCAN+rVV10": 6.5, "HSE06-D3(BJ)": 6.0, "rev-vdW-DF2": 7.0, "RPBE": 7.0, "ωB97M-V": 4.8}, "spread_in_decades": 2.2}]}]}, "states": {"about": "All of these are r²SCAN+rVV10's, unless a key names another method. An atom's number is its place in the cell, and a bonded neighbour is any atom within about 1.3 times the sum of the covalent radii, which at a saddle can be a mere contact. Energies count from the surface before the step, with any arriving gas far away. An imaginary wavenumber is from DFT's curvature along a direction that the optimiser's model gave, so its size is a lower limit. Stiff vibrations are the harmonic ones above 1300 cm⁻¹, of the atoms around the reacting bonds alone. A slab's gap and edges are those of the whole thin slab at its k-points, surface states and underside included, so they aren't the material's own. Those points omit Γ, so they can overstate even the slab's gap, and serve only to compare states. Where a molecule has no bound empty level, its LUMO is a state of its box. The dipole is the whole cell's, and is positive where its positive end is on top.", "in_order": [{"state": "the surface before the step", "is": "a minimum", "energy_eV": 0.0, "lengths_Å": {"H73–H74": 4.14, "In8–H73": 1.73, "As4–H74": 1.51}, "stiff_vibrations_per_cm": [1760, 2179], "bonded_neighbours_Å": {"As4": "H74 1.51, In7 2.63, In16 2.65, In8 2.75", "In8": "H73 1.73, As5 2.63, As20 2.65, As4 2.75", "H73": "In8 1.73", "H74": "As4 1.51"}, "bader_charges_e": {"As4": -0.35, "In8": 0.9, "H73": -0.34, "H74": -0.22}, "gap_eV": {"r²SCAN+rVV10": 1.85, "HSE06-D3(BJ)": 2.2}, "band_edges_from_the_vacuum_eV": {"r²SCAN+rVV10": {"highest_filled": -5.38, "lowest_empty": -3.53}, "HSE06-D3(BJ)": {"highest_filled": -5.53, "lowest_empty": -3.34}}, "dipole_e_Å": 0.11}, {"state": "the path's start", "is": "a minimum", "energy_eV": 0.36, "lengths_Å": {"H73–H74": 3.88, "In8–H73": 1.73, "As4–H74": 1.52}}, {"state": "the saddle", "is": "a saddle", "energy_eV": 1.34, "lengths_Å": {"H73–H74": 1.13, "In8–H73": 1.87, "As4–H74": 1.81}, "angles_deg": {"In8–H73–H74": 81, "As4–H74–H73": 169}, "imaginary_wavenumber_per_cm": 1156, "stiff_vibrations_per_cm": [1459], "bonded_neighbours_Å": {"As4": "H74 1.81, In7 2.59, In16 2.64, In8 3.13", "In8": "H73 1.87, H74 2.03, As5 2.57, As20 2.57, As4 3.13", "H73": "In8 1.87", "H74": "As4 1.81, In8 2.03"}, "bader_charges_e": {"As4": -0.62, "In8": 0.84, "H73": -0.3, "H74": 0.02}, "gap_eV": {"r²SCAN+rVV10": 1.83, "HSE06-D3(BJ)": 2.17}, "dipole_e_Å": 0.08}, {"state": "the path's end", "is": "a minimum", "energy_eV": -0.15, "lengths_Å": {"H73–H74": 0.75, "In8–H73": 2.92, "As4–H74": 3.92}, "stiff_vibrations_per_cm": [4330], "bonded_neighbours_Å": {"As4": "In7 2.61, In8 2.61, In16 2.65", "In8": "As20 2.60, As5 2.61, As4 2.61", "H73": "H74 0.75", "H74": "H73 0.75"}, "bader_charges_e": {"As4": -0.69, "In8": 0.76, "H73": 0.01, "H74": -0.01}, "gap_eV": {"r²SCAN+rVV10": 1.8, "HSE06-D3(BJ)": 2.14}, "dipole_e_Å": 0.16}, {"state": "the surface after the step", "is": "a minimum", "bonded_neighbours_Å": {"As4": "In7 2.61, In8 2.61, In16 2.65", "In8": "As20 2.60, As5 2.61, As4 2.61"}, "bader_charges_e": {"As4": -0.68, "In8": 0.74}, "gap_eV": {"r²SCAN+rVV10": 1.79, "HSE06-D3(BJ)": 2.13}, "band_edges_from_the_vacuum_eV": {"r²SCAN+rVV10": {"highest_filled": -5.36, "lowest_empty": -3.57}, "HSE06-D3(BJ)": {"highest_filled": -5.51, "lowest_empty": -3.38}}, "dipole_e_Å": 0.12}, {"state": "the leaving gas", "is": "a molecule of H₂", "lengths_Å": {"H73–H74": 0.74}, "stiff_vibrations_per_cm": [4431], "bonded_neighbours_Å": {"H73": "H74 0.74", "H74": "H73 0.74"}, "bader_charges_e": {"H73": 0.0, "H74": 0.0}, "homo_lumo_gap_eV": {"r²SCAN+rVV10": 10.91, "HSE06-D3(BJ)": 11.49}}]}, "structures": {"about": "Positions in Å of the reacting groups and the atoms that hold them, with the vacuum along +z. The slab is periodic in its plane, so two bonded atoms may be printed a cell apart. The minima and saddles are r²SCAN+rVV10's.", "the path's start": "As4 2.21 4.71 15.76; As5 6.45 4.23 16.32; In7 -0.26 5.63 15.55; In8 4.63 6.10 16.17; In16 2.15 2.87 13.83; As20 4.37 7.48 13.91; H73 4.32 7.09 17.56; H74 2.35 5.63 14.56", "the saddle": "As4 2.09 4.21 16.33; As5 6.49 4.19 16.30; In7 -0.05 5.48 15.59; In8 4.65 5.89 15.70; In16 2.21 3.04 13.96; As20 4.29 7.53 13.76; H73 3.66 6.53 17.16; H74 2.96 5.71 16.82", "the path's end": "As4 2.16 4.26 16.28; As5 6.45 4.25 16.28; In7 0.00 5.54 15.56; In8 4.31 5.56 15.56; In16 2.15 2.97 13.97; As20 4.30 7.52 13.85; H73 4.69 7.65 17.56; H74 4.12 7.26 17.86"}, "run_times": ["relaxations with the learned potential PET-MAD and D3(BJ) (74 atoms): 27 s on 8 vCPUs (AMD EPYC).", "search for the step's paths with the learned potential PET-MAD and D3(BJ) (74 atoms): 337 s on 16 vCPUs (Intel Xeon).", "r²SCAN+rVV10 relaxation in our DFT code, with the learned potential PET-MAD choosing the steps, 3 runs (72 to 74 atoms): 58 to 222 s each on 16 vCPUs (AMD EPYC, Intel Xeon).", "r²SCAN+rVV10 single point in our DFT code, with a search for lower electronic states, 7 runs (72 to 74 atoms): 111 to 326 s each on 16 vCPUs (AMD EPYC, Intel Xeon, Intel Xeon 6975P-C).", "r²SCAN+rVV10 search for saddles and their ends in our DFT code, with the learned potential PET-MAD choosing the steps (74 atoms): 641 s on 16 vCPUs (AMD EPYC).", "r²SCAN+rVV10 relaxation of a molecule in our DFT code, with the learned potential PET-MAD choosing the steps (2 atoms): 17 s on 8 vCPUs (Intel Xeon).", "r²SCAN+rVV10 single point of a molecule in our DFT code, with a search for lower electronic states (2 atoms): 29 s on 8 vCPUs (Intel Xeon).", "rev-vdW-DF2 single point of a molecule in our DFT code, with a search for lower electronic states (2 atoms): 22 s on 8 vCPUs (Intel Xeon).", "RPBE single point of a molecule in our DFT code, with a search for lower electronic states (2 atoms): 13 s on 8 vCPUs (Intel Xeon).", "HSE06-D3(BJ) single point of a molecule in our DFT code, with a search for lower electronic states (2 atoms): 23 s on 8 vCPUs (Intel Xeon).", "ωB97M-V single point of a molecule in our DFT code, with a search for lower electronic states (2 atoms): 63 s on 8 vCPUs (Intel Xeon).", "rev-vdW-DF2 single point in our DFT code, with a search for lower electronic states (74 atoms): 86 s on 16 vCPUs (AMD EPYC).", "RPBE single point in our DFT code, with a search for lower electronic states (74 atoms): 137 s on 16 vCPUs (Intel Xeon).", "HSE06-D3(BJ) single point in our DFT code, with a search for lower electronic states (74 atoms): 25 s on one H100.", "ωB97M-V single point in our DFT code, with a search for lower electronic states (74 atoms): 72 s on one H100.", "rev-vdW-DF2 single points on 3 structures in our DFT code, with a search for lower electronic states (74 atoms): 497 s on 16 vCPUs (Intel Xeon).", "RPBE single points on 3 structures in our DFT code, with a search for lower electronic states (74 atoms): 403 s on 16 vCPUs (Intel Xeon).", "HSE06-D3(BJ) single points on 3 structures in our DFT code, with a search for lower electronic states (74 atoms): 68 s on one H100.", "ωB97M-V single points on 3 structures in our DFT code, with a search for lower electronic states (74 atoms): 207 s on one H100.", "r²SCAN+rVV10 force constants by finite differences in our DFT code, 4 runs (72 to 74 atoms): 456 to 1,951 s each on 16 vCPUs (AMD EPYC, Intel Xeon).", "r²SCAN+rVV10 force constants by finite differences in our DFT code (2 atoms): 50 s on 8 vCPUs (Intel Xeon)."]}